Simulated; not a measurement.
{"formula": "TiO2", "space_group": "Pbca", "property": "core-level shift in X-ray photoemission", "of": {"line": "Ti 2p", "reference": "titanium, in space group 194"}, "method": {"name": "r²SCAN without spin–orbit coupling, with a core electron taken out of one atom in a supercell of 96 atoms, and the valence electrons relaxed (ΔSCF). Our own script subtracts the reference crystal's result", "program": "VASP 6.6.1, with our DFT code and pydefect 0.10.1 for a charged supercell's images", "known_error": "In our tests on 16 lines of oxides with a gap, 11 shifts were 0.4 to 1.5 eV above the measured ones, by 1.1 on average, and the others, which were Ti's and those of the narrow-gap Bi₂O₂Se, were up to 0.8 below them."}, "notes": ["The hole leaves the supercell charged. The screening part includes a correction of +0.32 eV for its periodic images, with the electrons' permittivity of 6.2 to 6.8 that our DFT code gives in r²SCAN.", "Counted from the valence band's top, as the known error's measurements of such crystals are too, a shift tells as much of that top as of the atom's charge. Counted from the Fermi level, as most spectra are, the line would lie higher by up to that top's real distance from the conduction band. The top is r²SCAN's, whose error differs between kinds of state, so a small shift between two crystals with unlike tops may be the functional's.", "A positive shift is a higher binding energy than the reference's. The initial-state part is from the level's depth in the ground state, and the screening part is positive where the hole is screened less well than in the reference. Satellites, vibrations and surfaces are left out.", "The level's depth is from the crystal's own cell, and the screening part from two runs of the supercell with the same settings, with the hole and without. There the hole's atom is a species of its own, and the others may have softer PAW files.", "The reference was calculated at its measured structure.", "The remaining notes are on the crystal's structure and ground state.", "The gap in r²SCAN is typically 20 to 30% too narrow, by our tests."], "values": {"binding_energy_from_the_valence_band_top_eV": 455.34, "binding_energy_shift_eV": 1.54, "initial_state_part_eV": -0.13, "screening_part_eV": 1.67, "counted_from": "the valence band's top", "reference_counted_from": "the Fermi level"}, "structure": {"cell": {"a": 5.136, "b": 9.188, "c": 5.453}, "sites": [["Ti", "8c", 0.1382, 0.129, 0.0945], ["O", "8c", 0.0354, 0.7303, 0.11], ["O", "8c", 0.1829, 0.5102, 0.3509]], "relaxed_in": "r²SCAN", "starting_structure": "a measured one from the Crystallography Open Database"}, "ground_state": {"method": "r²SCAN", "program": "our DFT code", "energy_above_hull_meV_per_atom": 0, "magnetic_order": "none"}, "run_times": {"this_property": ["Our DFT code, r²SCAN DFPT permittivity and Born charges with their ground state (24 atoms, 72 k-points, 576-point k-mesh for the field's response in a reduced basis): 8.7 min on 16 vCPUs (AMD EPYC).", "pydefect, image-charge correction: 1 s on 4 vCPUs (Intel Xeon).", "Its runs, timed or not, include those on its reference."]}}